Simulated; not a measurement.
{"property": "XPS core-level shifts at a defect", "host": "zinc-blende ZnS", "formula": "ZnS", "space_group": "F-43m", "defect": "Na on a site of Zn next to Na on a site of Zn", "symbol": "Na_Zn–Na_Zn(0)", "charge": 0, "series": ["Core-level shifts of Na in zinc-blende ZnS", "Core-level shifts of the host's atoms around a guest on a site of Zn next to Na on a site of Zn in zinc-blende ZnS"], "method": "Every value is calculated by DFT, and not measured, in the plane-wave PAW program VASP 6.6.1. The cell has 216 sites, on a lattice from r²SCAN in our DFT code, with one mean-value k-point, a cutoff of 320 eV, a finer grid for the density than usual and the PAW files Na_pv, S_GW and Zn. The start is the lowest state of this charge in an earlier search of many sites, shapes and spins, in r²SCAN and HSE06. Its relaxation is in the meta-GGA r²SCAN, as a closed shell. That state's bonds, charges and core levels are used to choose at most three atoms, within 5.5 Å of the defect. On that structure, r²SCAN, the screened hybrid HSE06 and the GGA PBEsol give each one's binding energy as the difference of two total energies (ΔSCF), without and with a whole core hole. Its electron leaves the cell, the valence electrons relax, and the atoms and the other core electrons are held. The hole has no spin, and there is no spin–orbit coupling. Such an energy holds a constant of the PAW file, so only its shift is given, from a reference in the same supercell. Our own code aligns each cell with the perfect one by its far atoms' core levels, and takes out the potential of a charged defect's images, as Kumagai and Oba's point charges (Phys. Rev. B 89, 195205) in the crystal's calculated static permittivity. Bader charges are from critic2, with the smooth valence density summed in the whole density's basins, so they can differ from all-electron ones. The warm-ups start from neutral atoms' density, which in a charged cell draws a harmless warning from VASP's mixer (BRMIX).", "definitions": "A positive shift is to a higher binding energy. It's that between two peaks of one sample, with one Fermi level, in the limit of few defects. A defect that moves the Fermi level also moves all the peaks together, which isn't counted. A charged defect's own potential is counted, with no screening by free carriers or by a nearby defect of the other sign. The initial-state part is from the Kohn–Sham core level in the ground state, and the screening part is the rest, which is negative where the electrons screen the hole better than at the reference. The final state is the one that an SCF with a closed shell reached, and there are no satellites, widths or intensities. Few atoms lie beside a dilute defect, so a shift doesn't show that its peak could be seen. A small v is a vacancy.", "lab_check": "This method missed its lab check, whose mark was a mean miss of 25%. On 36 shifts of a host's atom with one or two known bonds changed, r²SCAN's mean miss was 0.63 eV, or 56% of the measured shifts' mean size (59% in HSE06 and 52% in PBEsol). Of the 34 that were measured at 0.3 eV or more, it gave 33 the right sign and 1 almost no shift, but it gave the smaller shift of Si–H in silicon the wrong sign. All are lines of O, C, Si, Ge or As, so no metal's line was checked, and none was measured at a lone defect in a bulk crystal. They are of the same bond at a surface, at an interface or in a film, where its strain, screening and charge differ. Our shift was too large in 13 of the 14 where our defect was charged (mostly O–H), and too small in 15 of the 22 where it was neutral. On 6 shifts between two forms of a guest, mostly in heavily doped or implanted samples, r²SCAN's mean miss was 2.55 eV (89%), with every sign right. Most of that miss is from two shifts in SiO₂ between forms of opposite charge, which it made about 2.5 times too large.", "known_error": "In our tests in r²SCAN, a cell about twice as large moved 35 shifts at 16 charged defects by a mean 0.02 eV (1.5% of their mean size) and at most 0.08, and 12 shifts at 6 neutral ones by a mean 0.04 eV (6%) and at most 0.15, at a deep defect in silicon. A cutoff of 600 eV with harder PAW files for the light elements moved 20 shifts by a mean 0.01 eV (0.7%). Like atoms' core levels in the perfect cells differ by up to 0.04 eV, and mostly by under 0.01, so a shift of under 0.1 eV means little. Searching 61 defects again, with three times the random moves, found a lower state at 7 of their 183 stable charges (4%).", "notes": ["In our tests on a few gas molecules, the frozen core of this PAW file for S made S 2p shifts about 6% larger than all-electron ΔSCF's in PySCF."], "lines": [{"line": "Na 1s", "atom": "Na1", "which": "the defect's own Na", "neighbours_in_r²SCAN": "4 S at 2.60 to 2.73 Å", "Bader_charge_in_r²SCAN_e": 0.84, "against": "the line of Na_Zn(-1) in the same crystal", "shift_eV": {"r²SCAN": 1.42, "HSE06": 1.46, "PBEsol": 1.34}, "agreement_between_methods": "The three methods agree on the sign. They span 0.12 eV, or 9% of their mean size.", "parts_in_r²SCAN_eV": {"initial_state": 1.26, "screening": 0.16}, "alignment_and_images_included_in_r²SCAN_eV": 0.28, "reference_sites_in_r²SCAN": [{"neighbours": "4 S at 2.55 to 2.56 Å", "Bader_charge_e": 0.82}]}, {"line": "Na 1s", "atom": "Na2", "which": "the defect's own Na", "neighbours_in_r²SCAN": "6 S at 2.59 to 3.24 Å and 3 Zn at 2.90 to 3.00 Å", "Bader_charge_in_r²SCAN_e": 0.83, "against": "the line of Na_Zn(-1) in the same crystal", "shift_eV": {"r²SCAN": 1.57, "HSE06": 1.58, "PBEsol": 1.4}, "agreement_between_methods": "The three methods agree on the sign. They span 0.18 eV, or 12% of their mean size.", "parts_in_r²SCAN_eV": {"initial_state": 1.56, "screening": 0.01}, "alignment_and_images_included_in_r²SCAN_eV": 0.28, "reference_sites_in_r²SCAN": [{"neighbours": "4 S at 2.55 to 2.56 Å", "Bader_charge_e": 0.82}]}, {"line": "S 2p", "atom": "S4", "which": "the S whose bonds the defect changes most, or one of several such, which is on or near a site of its own, 2.1 Å from the nearest part of the defect", "neighbours_in_r²SCAN": "1 S at 2.10 Å, 2 Zn at 2.40 Å and 1 Na at 2.61 Å", "Bader_charge_in_r²SCAN_e": -0.55, "against": "the line of S in the perfect crystal", "note": "With the hole the lowest empty level lies only 0.16 eV in PBEsol above the highest filled one, at this k-point. So some charge may have fallen towards that hole, or another final state may lie close by, and this shift is less sure.", "shift_eV": {"r²SCAN": 1.05, "HSE06": 1.15, "PBEsol": 0.9}, "agreement_between_methods": "The three methods agree on the sign. They span 0.25 eV, or 24% of their mean size.", "parts_in_r²SCAN_eV": {"initial_state": 0.99, "screening": 0.06}, "alignment_and_images_included_in_r²SCAN_eV": -0.01, "reference_sites_in_r²SCAN": [{"neighbours": "4 Zn at 2.33 Å", "Bader_charge_e": -0.94}]}], "structure_in_r²SCAN": {"shape": "One Na lies 0.62 Å from a 4-fold site of Zn, with 4 S at 2.60 to 2.73 Å. One Na lies between the sites, with 6 S at 2.59 to 3.24 Å and 3 Zn at 2.90 to 3.00 Å. A 4-fold site of Zn is empty, 3.20 Å from the Na and 1.65 Å from the Na. Those two atoms are 4.72 Å apart. Of the host's other atoms, these have drawn together: S–S from 3.81 to 2.10 Å. Of the host's other atoms, these have drawn apart: Zn–S from 2.33 to 3.92 Å.", "largest_force_eV_per_Å": 0.02, "triplet_above_the_closed_shell_at_this_structure_and_k_point_eV": 2.34, "nearest_and_most_shifted_atoms": {"columns": "atom, x, y and z (Å from the defect's middle), Bader charge (e), and initial-state shift (eV; Na 1s, S 2p and Zn 2p) from its own site in the perfect crystal, or for one of the defect's own atoms from its reference", "rows": ["Na1 1.846 -0.338 -1.846 +0.84 +1.26", "Na2 -1.431 0.578 1.431 +0.83 +1.56", "S3 0.291 -1.936 -0.290 -0.55 +0.89", "S4 -1.196 -2.009 1.196 -0.55 +0.99", "S5 1.047 1.214 1.827 -1.01 -0.77", "S6 -1.828 1.214 -1.047 -1.01 -0.77", "S7 3.694 1.189 -0.842 -1.01 -0.88", "S8 0.842 1.188 -3.694 -1.01 -0.88", "S9 3.568 -1.577 -3.568 -0.99 -0.70", "Zn10 -0.228 2.602 3.121 +0.91 +0.13", "Zn11 -3.121 2.602 0.228 +0.91 +0.13", "Zn12 -3.525 0.123 3.525 +0.87 +1.02", "S13 -1.708 1.135 4.424 -0.97 +0.39", "S14 -4.424 1.135 1.707 -0.97 +0.39", "S15 -1.749 3.789 1.749 -0.96 +0.10", "Zn16 -0.583 -3.082 -2.233 +0.92 +0.18"]}, "references": {"Na_Zn(-1)": "One Na lies on a 4-fold site of Zn, with 4 S at 2.55 to 2.56 Å."}, "primitive_cell_Å": ["2.6951 -2.6951 0.0000", "-2.6951 0.0000 -2.6951", "2.6951 2.6951 0.0000"], "supercell_matrix": [[-3, 0, 3], [-3, 0, -3], [-3, -6, -3]], "nearest_image_Å": 16.2}, "run_times": ["r²SCAN relaxation in VASP, with core levels and a triplet's single point, 2 runs (216 atoms): 1,326 to 2,714 s each on 16 vCPUs (AMD EPYC).", "r²SCAN relaxation of the perfect cell in VASP, with core levels (216 atoms): 794 s on 16 vCPUs (Intel Xeon).", "r²SCAN single point in VASP, and its Bader charges in critic2, 3 runs (216 atoms): 1,096 to 1,267 s each on 16 vCPUs (AMD EPYC, Intel Xeon).", "r²SCAN single points without a core hole and with each, in VASP, from a semilocal warm-up, 3 runs (216 atoms): 1,394 to 2,647 s each on 16 vCPUs (AMD EPYC).", "HSE06 single point without a core hole, in VASP, from a semilocal warm-up, 3 runs (216 atoms): 3,442 to 4,159 s each on 16 vCPUs (AMD EPYC, Intel Xeon).", "HSE06 single point with a core hole, in VASP, from a semilocal warm-up, 5 runs (216 atoms): 3,195 to 4,407 s each on 16 vCPUs (AMD EPYC, Intel Xeon).", "PBEsol single points without a core hole and with each, in VASP, from a semilocal warm-up, 3 runs (216 atoms): 729 to 1,304 s each on 16 vCPUs (AMD EPYC).", "PBEsol single point without a core hole, in VASP, from a semilocal warm-up (216 atoms): 475 s on 16 vCPUs (AMD EPYC)."]}